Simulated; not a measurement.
{"formula": "SrZrO3", "space_group": "Pnma", "property": "Seebeck coefficient against doping and temperature", "of": {"carriers": "holes"}, "method": {"name": "Boltzmann equation at a constant relaxation time, on r²SCAN's bands with spin–orbit coupling", "program": "The DFT code and BoltzTraP2 26.3.1", "known_error": "In our only tests with gaps over 1 eV in r²SCAN, on three oxides and TiCoSb, whose gaps reach 2.2 eV, it fell short of all 14 measured coefficients, typically by a third. Our checks add no k-points between the lines that a note describes, so a value can occasionally be off by several times what they show, above all where many bands cross near an edge, as in a supercell."}, "notes": ["Each mass is that of one parabolic band with as many holes and the same conductivity or Seebeck coefficient.", "The values without an axis are for grains of all orientations side by side.", "While one sign of carrier conducts, the coefficient depends on how the relaxation time changes with energy, and not on its length. The second set of values has scattering in proportion to the density of states, which in doped crystals missed measurements by more, nearly always falling short, and sometimes had the wrong sign.", "Doping only moves the Fermi level in the static crystal's bands, which is crude at 10²¹ per cm³. Phonon drag and polarons are left out, and whether the crystal can be so doped or so heated isn't calculated.", "The remaining notes are on the crystal's structure and ground state.", "The gap in r²SCAN is typically 20 to 30% too narrow, by our tests."], "caution": "Some of these results are doubtful; see the notes after them.", "structure": {"cell": {"a": 5.84, "b": 8.209, "c": 5.793}, "sites": [["Sr", "4c", 0.0306, 0.25, 0.4933], ["Zr", "4a", 0, 0, 0], ["O", "4c", 0.4812, 0.25, 0.5745], ["O", "8d", 0.2145, 0.5393, 0.7143]], "relaxed_in": "r²SCAN", "starting_structure": "a measured one from the Crystallography Open Database"}, "values": {"net_doping_per_cm3": [1e+18, 1e+19, 1e+20, 1e+21], "seebeck_coefficient_microvolt_per_K": {"300 K": [800, 601, 403, 207], "600 K": [866, 668, 470, 272], "900 K": [908, 709, 511, 314]}, "seebeck_coefficient_with_scattering_by_density_of_states_microvolt_per_K": {"300 K": [776, 578, 380, 186], "600 K": [843, 644, 446, 249], "900 K": [886, 688, 489, 292]}, "seebeck_coefficient_by_axis_microvolt_per_K": {"a": {"300 K": [803, 605, 407, 211], "600 K": [874, 676, 478, 280], "900 K": [916, 718, 519, 322]}, "b": {"300 K": [null, null, null, 216], "600 K": [872, 674, 475, 277], "900 K": [910, 712, 513, 316]}, "c": {"300 K": [788, 590, 391, 196], "600 K": [854, 656, 457, 260], "900 K": [897, 699, 500, 303]}}, "conductivity_over_relaxation_time_1e18_per_ohm_m_s": {"300 K": [0.0067, 0.067, 0.67, 6.6], "600 K": [0.006, 0.06, 0.6, 5.9], "900 K": [0.0054, 0.054, 0.54, 5.4]}, "conductivity_over_relaxation_time_by_axis_1e18_per_ohm_m_s": {"a": {"300 K": [0.0058, 0.058, 0.58, 5.7], "600 K": [0.0054, 0.054, 0.54, 5.4], "900 K": [0.0051, 0.051, 0.51, 5.1]}, "b": {"300 K": [null, null, null, 6.7], "600 K": [0.0063, 0.063, 0.63, 6.3], "900 K": [0.0059, 0.059, 0.58, 5.8]}, "c": {"300 K": [0.0077, 0.077, 0.77, 7.4], "600 K": [0.0063, 0.063, 0.62, 6.1], "900 K": [0.0054, 0.054, 0.53, 5.2]}}, "fermi_level_below_the_valence_band_top_eV": {"300 K": [-0.18, -0.12, -0.06, 0.01], "600 K": [-0.41, -0.29, -0.17, -0.05], "900 K": [-0.66, -0.48, -0.3, -0.12]}, "conductivity_mass_in_electron_masses": {"300 K": [4.2, 4.2, 4.2, 4.3], "600 K": [4.7, 4.7, 4.7, 4.8], "900 K": [5.2, 5.2, 5.2, 5.3]}, "seebeck_mass_in_electron_masses": {"300 K": [11, 11, 11, 10], "600 K": [9.0, 9.0, 9.0, 8.8], "900 K": [8.2, 8.2, 8.2, 8.2]}, "highest_power_factor_over_relaxation_time_1e10_W_per_m_K2_s": {"300 K": 28, "600 K": 44, "900 K": 53}, "doping_at_that_power_factor_per_cm3": {"300 K": 1e+21, "600 K": 1e+21, "900 K": 1e+21}, "seebeck_coefficient_at_that_power_factor_microvolt_per_K": {"300 K": 207, "600 K": 272, "900 K": 314}, "gap_of_these_bands_eV": 4.28}, "ground_state": {"method": "r²SCAN", "program": "dft", "energy_above_hull_meV_per_atom": 0, "magnetic_order": "none"}, "notes_on_the_results": {"notes": ["The bands have a gap of 4.28 eV, against a gap of 4.28 eV without spin–orbit coupling.", "Within 0.3 eV of their top, the valence bands have maxima at a point near k = (0, 0.08, 0.12) (2 valleys), at the zone-boundary point k = (0.5, 0, 0.5) (one valley, shared by 2 bands, 0.01 eV lower), at Γ (one valley, 0.06 eV lower), at Γ (one valley, 0.10 eV lower) and further off at other points. Here k is in the reciprocal axes of the conventional cell. Valleys with a barrier of under 15 meV between them count as one. Where two bands cross, the interpolation can make the crossing look like a valley.", "The sums count the calculated bands' states within 1.2 eV of the band edges, with BoltzTraP2's limit on the Fermi function's argument (fd._FD_XMAX) set to 60. For the second set, our script finds the mean squared velocity at each energy in bins of 0.005 meV, on up to eight randomly shifted k-meshes.", "BoltzTraP2 interpolated the bands from 608 k-points that symmetry leaves distinct, and misses further points near the edges by about 1 meV. The crystal's lattice planes lie up to 8.2 Å apart, so each k-point near a band edge was put on a line of 12 across the zone, at right angles to those planes. As a check, the sums were repeated with lines of half as many, and with a Fourier series that is smoother from one line to the next, each time with other random shifts. That changes the given tables of Seebeck coefficients and conductivities by 5% or less, with a coefficient's size taken as at least 86 μV/K and at most 500. Any that it changes by over 5%, or doesn't give, is null, as is an axis's coefficient wherever its conductivity is. So is any mass or power factor that rests on one, or itself changes by over 10%, or whose best doping isn't settled.", "The highest power factor is sought among the dopings of 10¹⁷ to 10²¹ per cm³ that give the coefficient the carriers' own sign, and leave the Fermi level within 0.5 eV of the gap. At 300, 600 and 900 K it is still rising at one of those limits."]}, "run_times": {"this_property": ["r²SCAN+SOC single point with band energies, 5 runs (20 atoms, 36 k-points): from 49 s (bands at 36 k-points) to 9.2 min (bands at 175 k-points) on 16 vCPUs, summing to 26 min.", "BoltzTraP2, band interpolation and Boltzmann transport, 3 runs (20 atoms, 23 bands): from 31 s to 34 s (both of those: 608 irreducible k-points) on 4 vCPUs (AMD EPYC), summing to 98 s.", "BoltzTraP2, band interpolation and search for valleys (20 atoms, 23 bands, 217 irreducible k-points): 3 s on 4 vCPUs (Intel Xeon).", "Together these used 6.9 vCPU-hours."]}}